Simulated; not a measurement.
{"formula": "AgIrBr4", "space_group": "C2/m", "property": "refractive index and optical absorption", "method": {"name": "r²SCAN+rVV10 by independent particles, moved to HSE06's gap, without excitons, local fields, phonons or spin–orbit coupling", "program": "dft", "known_error": "In our tests on 54 crystals with direct gaps over 1.2 eV, it missed the refractive index measured below the gap by 3% on average, while Abbe numbers were about a quarter too high, and absorption near the edge was often only half the measured."}, "notes": ["Local fields would lower the index and the absorption most for light polarised perpendicular to its layers. In our tests on four layered semiconductors, that index less the one within the layers was 0.2 to 0.6 too high, so a large birefringence may be half the real one, and a small one many times too small or of the wrong sign. If p, d or f levels of Ir form a band edge, spin–orbit coupling mixes them, which can brighten a weak or forbidden transition, though not one that parity forbids, and can shrink the spread between polarisations.", "The onsets share the error of HSE06's gap. In our tests on nine compounds of Pd, Pt or Ir without moments, none an oxide, fluoride or chloride, HSE06 missed the measured gap by 0.3 eV on average, either way.", "Coordinates of k are in the reciprocal axes of the conventional cell.", "The remaining notes are on the crystal's structure and ground state.", "r²SCAN+rVV10 puts Cu's and Ag's filled d levels too high, so such a compound's gap is typically 1 to 2 eV too narrow, and can close."], "structure": {"cell": {"a": 11.692, "b": 3.748, "c": 7.129, "beta": 102.53}, "sites": [["Ag", "2a", 0, 0, 0], ["Ir", "2d", 0, 0.5, 0.5], ["Br", "4i", 0.1189, 0, 0.4091], ["Br", "4i", 0.3726, 0, 0.1688]], "relaxed_in": "r²SCAN+rVV10", "starting_structure": "a calculated one from the Alexandria database"}, "values": {"refractive_index_at_long_wavelengths": 2.34, "electronic_permittivity": 5.45, "refractive_index_at_589_nm": 2.51, "refractive_index_at_589_nm_by_polarisation": {"at 36° from c": 2.44, "along b": 2.54, "at 24° from a": 2.56}, "birefringence_at_long_wavelengths": 0.084, "birefringence_at_589_nm": 0.113, "abbe_number": null, "onset_of_direct_absorption_at_1_per_μm_eV": 2.51, "onset_above_band_gap_eV": 0.64, "onset_of_direct_absorption_at_10_per_μm_eV": 2.76, "direct_absorption_at_589_nm_per_μm": 0, "efficiency_of_an_ideal_solar_cell_0.5_μm_thick_by_direct_absorption_percent": 8.5}, "ground_state": {"method": "r²SCAN+rVV10", "program": "dft", "energy_above_hull_meV_per_atom": 37, "magnetic_order": "none"}, "notes_on_the_results": {"notes": ["Every transition is moved up by 1.05 eV, which makes the least direct gap 2.51 eV, as in HSE06. The band gap in HSE06 is 1.87 eV, and without phonons nothing is absorbed between the two.", "The transition across r²SCAN+rVV10's least direct gap, at a point near k = (1, 0.32, −0.5), is weak: its Kane energy 2|p|²/m is 0.22 eV, as a mean over polarisations. The first transition at that point whose mean Kane energy is 1 eV or more lies 2.96 eV higher.", "Some polarisation reaches 1 per μm at 2.51 eV, and at 2.99 eV all of them do, a spread of 0.48 eV. The first polarisation lies at 20° from a and the last at 37° from c, 85° apart.", "Up to 10 eV, the mean ε₂, smoothed by 0.1 eV, has 6 peaks, of which the lowest in energy and the most prominent are 1.8 at 2.8 eV, 6.0 at 6.3 eV, 5.7 at 7.6 eV and 6.0 at 8.1 eV.", "The mean index rises by 0.3268 from 656 to 486 nm, for an Abbe number of 4.6, which doesn't count, since the crystal absorbs at or near those wavelengths.", "Sunlight (AM1.5G) offers 17.7 mA/cm² above the band gap of 1.87 eV, of which a film 500 nm thick on a mirror, with no reflection at its front, absorbs 6.0 by direct transitions. With only the radiative loss of a perfect absorber with that gap, a film's efficiency would be 8.5%. With so indirect a gap a real film also absorbs with a phonon's help, as silicon does, and could be far more efficient.", "Spin–orbit coupling, which is left out, widens the band gap by 0.06 eV, but hardly changes the least direct one."]}, "run_times": {"this_property": ["HSE06 single point with band energies (6 atoms, 108 k-points, bands at 10 k-points): 18 s on 16 vCPUs (Intel Xeon).", "r²SCAN+rVV10 single point with independent-particle optics (6 atoms, 225 k-points, 66 bands, k·p interpolation between the k-points): 46 s on 4 vCPUs (Intel Xeon).", "r²SCAN+rVV10 single point with independent-particle optics (6 atoms, 225 k-points, 1 k-point for the optics, 15 empty bands): 26 s on 4 vCPUs (Intel Xeon).", "Together these used 9.6 vCPU-minutes."]}}